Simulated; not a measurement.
{"formula": "CsPb2Br5", "space_group": "I4/mcm", "property": "the elastic constants, and the bulk, shear and Young's moduli", "method": {"name": "small strains, starting from the crystal as relaxed in LAK", "program": "VASP 6.6.1", "run_in": "LAK", "as_run": ["VASP strained the relaxed crystal, in LAK."], "by_quantity": ["bulk modulus: LAK, Hill's mean"], "in_general": "The cell is strained slightly along each independent direction, its atoms are relaxed, and the elastic constants are read from the stresses, in the ground state's own method and magnetic order. The moduli are Hill's means for a dense polycrystal at 0 K. They say how a perfect crystal gives at first, and nothing of when it yields or breaks. Our DFT code, VASP or ABINIT gives the forces and stresses, and our own scripts fit the constants to them. Outside our DFT code they also relax the atoms, and they correct VASP's stress for its cutoff."}, "notes": ["VASP strained the relaxed crystal, in LAK."], "structure": {"cell": {"a": 8.712, "c": 15.224}, "sites": [["Cs", "4a", 0, 0, 0.25], ["Pb", "8h", 0.1713, 0.6713, 0], ["Br", "4c", 0, 0, 0], ["Br", "16l", 0.1542, 0.6542, 0.3683]], "relaxed_in": "LAK", "starting_structure": "a calculated one from the Materials Project"}, "values": {"bulk_modulus_in_GPa": 16, "shear_modulus_in_GPa": 9, "Young's_modulus_in_GPa": 23}, "notes_on_the_results": {"notes": ["Elastic constants in GPa (atoms relaxed under strains of about 1%, x along a and y in the plane of a and b): C₁₁ = 31.7, C₁₂ = 20.2, C₁₃ = 9.0, C₃₃ = 18.8, C₄₄ = 9.1, C₆₆ = 15.0.", "A polycrystal, by Hill's mean: bulk modulus 16.4 GPa, shear modulus 9.0 GPa, Young's modulus 22.9 GPa, Poisson's ratio 0.27."]}, "run_times": {"this_calculation": ["The learned potential PET-OMat, finite-difference Hessian to precondition DFT's relaxation, 5 runs (16 atoms): 13 to 15 s each on 4 vCPUs (Intel Xeon), summing to 71 s.", "VASP, LAK relaxation in a fixed cell for the elastic constants, 5 runs (16 atoms, 32 k-points): from 4.1 min (2 steps) to 20 min (5 steps) on 16 vCPUs (AMD EPYC), summing to 54 min.", "Together these used 14 vCPU-hours."]}}